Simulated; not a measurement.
{"formula": "BaCe2AgS5", "space_group": "I4/mcm", "property": "a calculation that gave no result", "of": {"calculation": "a calculation of field gradients", "settings": {"element": "S", "spin_orbit": false}}, "method": {"name": "a calculation of field gradients, for the crystal as relaxed in r²SCAN", "program": "dft"}, "notes": ["The remaining notes are on the crystal's structure and ground state.", "r²SCAN leaves the 4f electron of trivalent Ce at the Fermi level, which can make an insulator a metal. A partly filled 4f shell has several states in r²SCAN, and a calculation can end in one that is up to 0.1 eV per atom above the lowest.", "Beside the open 4f shell of trivalent Ce, Eu or Yb, the gap in r²SCAN usually opens at the 4f levels, and was 4 to 8 times too narrow in our tests on five oxides.", "r²SCAN can choose the wrong magnetic order, or give one to a crystal that really has none."], "caution": "The crystal's structure or ground state is in some doubt; see the notes after the results.", "structure": {"cell": {"a": 7.78, "c": 14.22}, "sites": [["Ag", "4b", 0, 0.5, 0.25], ["Ba", "4a", 0, 0, 0.25], ["Ce", "8h", 0.1592, 0.6592, 0], ["S", "4c", 0, 0, 0], ["S", "16l", 0.1559, 0.6559, 0.3746]], "relaxed_in": "r²SCAN", "starting_structure": "a calculated one from the Alexandria database"}, "ground_state": {"method": "r²SCAN", "program": "dft", "energy_above_hull_meV_per_atom": 30, "magnetic_order": "ferromagnetic", "kind_of_order_is_decided_in_this_method": false}, "notes_on_the_results": {"notes": ["The electrons settled in another state when they were calculated again.", "The remaining notes are on the crystal's structure and ground state.", "The magnetic order is undecided, since the lowest states are too close to rank with confidence."]}, "run_times": {"this_calculation": ["r²SCAN single point with electric field gradients (18 atoms, 128 k-points, spin-polarised): 71 s on 16 vCPUs (Intel Xeon)."]}}